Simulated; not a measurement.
{"series": "A free film of a compound in the phase monoclinic (P2₁/c) with (010) faces, 6 layers of cations thick, at its crystal's own lattice, with 4 × (H2O taken up) on each face of the cell", "what_changes": "the compound", "about": "These values are gathered from the members' own records, and the series may have further members that aren't given here. A pair of members is compared in the methods that have both. The methods disagree on it if two put it in opposite orders, each by more than any stated margin, and it's otherwise too close to tell if one is within that margin. Signs are counted likewise. A percentage is null where the mean size is within the margin. Agreement between methods doesn't show that they're right.", "quantities": [{"quantity": "the mean surface energy of its two faces, against free H2O at 0 K, in J/m²", "methods_and_checks": ["Single points, in VASP unless another code is named, on r²SCAN+rVV10 structures that the learned potential PET-MAD searched, at 0 K with static nuclei. One-shot HSE06 is HSE06's energy and levels on r²SCAN+rVV10's orbitals, without self-consistency. r²SCAN+rVV10's adsorption energies of water, with no vibrations, against 10 heats measured on oxides' powders: 39% off on average (our mark is 25%), and 10 are too large in size; the changes between them are 59% off (mark 50%), and 26 of 33 go the right way. This missed our marks. r²SCAN+rVV10's adsorption energies of water and ammonia, with no vibrations, against 6 from thermal desorption off single faces of TiO2 and MgO: 24% off on average (our mark is 25%), and 5 are too large in size; the changes between them are 40% off (mark 50%), and 6 of 6 go the right way. This met our marks. r²SCAN+rVV10's surface energies with water, against 7 measured on powders: 62% off on average (our mark is 25%), and 0 are too large in size; the changes between them are 92% off (mark 50%), and 13 of 17 go the right way. This missed our marks. A search with twice the effort, from another seed, found a lower form, by over 0.02 J/m², in 3 of 34 films with an ending or moved ions that keep their phase. The largest gain was 0.09 J/m², or 8% of their mean surface energy. The records give the forms so found, but a film with no such start may have missed as much."], "members": [{"member": "HfO2", "note": "Some of its molecules are on no cation, and its levels depend on how those are turned, so they aren't compared.", "r²SCAN+rVV10": -1.088, "r²SCAN": -1.014, "PBEsol": -1.142, "LDA": -1.79, "one-shot HSE06": -0.79, "HSE06": -0.804}, {"member": "ZrO2", "note": "Some of its molecules are on no cation, and its levels depend on how those are turned, so they aren't compared.", "r²SCAN+rVV10": -1.081, "r²SCAN": -0.981, "PBEsol": -1.097, "LDA": -1.787, "one-shot HSE06": -0.709, "HSE06": -0.722}, {"member": "Hf0.5Zr0.5O2", "note": "Some of its molecules are on no cation, and its levels depend on how those are turned, so they aren't compared.", "r²SCAN+rVV10": -1.082, "r²SCAN": -0.994, "PBEsol": -1.117, "LDA": -1.788, "one-shot HSE06": -0.745, "HSE06": -0.759}], "agreement": {"margin": 0.02, "all methods": {"on_each_member's_sign": {"agree": 3, "disagree": 0}, "on_each_pair's_order": {"agree": 0, "disagree": 0, "too_close_to_tell": 3}}, "r²SCAN against r²SCAN+rVV10": {"on_each_member's_sign": {"agree": 3, "disagree": 0}, "on_each_pair's_order": {"agree": 0, "disagree": 0, "too_close_to_tell": 3}, "mean_difference": 0.0873, "mean_absolute_difference_as_percent_of_the_mean_size": 8.1, "mean_absolute_difference_in_changes_between_members_as_percent_of_their_mean_size": null}, "PBEsol against r²SCAN+rVV10": {"on_each_member's_sign": {"agree": 3, "disagree": 0}, "on_each_pair's_order": {"agree": 0, "disagree": 0, "too_close_to_tell": 3}, "mean_difference": -0.035, "mean_absolute_difference_as_percent_of_the_mean_size": 3.2, "mean_absolute_difference_in_changes_between_members_as_percent_of_their_mean_size": null}, "LDA against r²SCAN+rVV10": {"on_each_member's_sign": {"agree": 3, "disagree": 0}, "on_each_pair's_order": {"agree": 0, "disagree": 0, "too_close_to_tell": 3}, "mean_difference": -0.705, "mean_absolute_difference_as_percent_of_the_mean_size": 65.0, "mean_absolute_difference_in_changes_between_members_as_percent_of_their_mean_size": null}, "one-shot HSE06 against r²SCAN+rVV10": {"on_each_member's_sign": {"agree": 3, "disagree": 0}, "on_each_pair's_order": {"agree": 0, "disagree": 0, "too_close_to_tell": 3}, "mean_difference": 0.336, "mean_absolute_difference_as_percent_of_the_mean_size": 31.0, "mean_absolute_difference_in_changes_between_members_as_percent_of_their_mean_size": null}, "HSE06 against r²SCAN+rVV10": {"on_each_member's_sign": {"agree": 3, "disagree": 0}, "on_each_pair's_order": {"agree": 0, "disagree": 0, "too_close_to_tell": 3}, "mean_difference": 0.322, "mean_absolute_difference_as_percent_of_the_mean_size": 29.7, "mean_absolute_difference_in_changes_between_members_as_percent_of_their_mean_size": null}}}, {"quantity": "the film's energy over the compound's usual crystal, against free H2O at 0 K, in meV per cation", "methods_and_checks": ["Single points, in VASP unless another code is named, on r²SCAN+rVV10 structures that the learned potential PET-MAD searched, at 0 K with static nuclei. One-shot HSE06 is HSE06's energy and levels on r²SCAN+rVV10's orbitals, without self-consistency. r²SCAN+rVV10's adsorption energies of water, with no vibrations, against 10 heats measured on oxides' powders: 39% off on average (our mark is 25%), and 10 are too large in size; the changes between them are 59% off (mark 50%), and 26 of 33 go the right way. This missed our marks. r²SCAN+rVV10's adsorption energies of water and ammonia, with no vibrations, against 6 from thermal desorption off single faces of TiO2 and MgO: 24% off on average (our mark is 25%), and 5 are too large in size; the changes between them are 40% off (mark 50%), and 6 of 6 go the right way. This met our marks. r²SCAN+rVV10's surface energies with water, against 7 measured on powders: 62% off on average (our mark is 25%), and 0 are too large in size; the changes between them are 92% off (mark 50%), and 13 of 17 go the right way. This missed our marks. A search with twice the effort, from another seed, found a lower form, by over 0.02 J/m², in 3 of 34 films with an ending or moved ions that keep their phase. The largest gain was 0.09 J/m², or 8% of their mean surface energy. The records give the forms so found, but a film with no such start may have missed as much."], "members": [{"member": "HfO2", "note": "Some of its molecules are on no cation, and its levels depend on how those are turned, so they aren't compared.", "r²SCAN+rVV10": -298.2, "r²SCAN": -278.0, "PBEsol": -313.1, "LDA": -490.7, "one-shot HSE06": -216.6, "HSE06": -220.4}, {"member": "ZrO2", "note": "Some of its molecules are on no cation, and its levels depend on how those are turned, so they aren't compared.", "r²SCAN+rVV10": -301.3, "r²SCAN": -273.6, "PBEsol": -305.7, "LDA": -498.1, "one-shot HSE06": -197.5, "HSE06": -201.3}, {"member": "Hf0.5Zr0.5O2", "note": "Some of its molecules are on no cation, and its levels depend on how those are turned, so they aren't compared.", "r²SCAN+rVV10": -298.8, "r²SCAN": -274.7, "PBEsol": -308.7, "LDA": -494.1, "one-shot HSE06": -205.9, "HSE06": -209.6}], "agreement": {"margin": 3.0, "all methods": {"on_each_member's_sign": {"agree": 3, "disagree": 0}, "on_each_pair's_order": {"agree": 0, "disagree": 3}}, "r²SCAN against r²SCAN+rVV10": {"on_each_member's_sign": {"agree": 3, "disagree": 0}, "on_each_pair's_order": {"agree": 0, "disagree": 1, "too_close_to_tell": 2}, "mean_difference": 24.0, "mean_absolute_difference_as_percent_of_the_mean_size": 8.0, "mean_absolute_difference_in_changes_between_members_as_percent_of_their_mean_size": null}, "PBEsol against r²SCAN+rVV10": {"on_each_member's_sign": {"agree": 3, "disagree": 0}, "on_each_pair's_order": {"agree": 0, "disagree": 1, "too_close_to_tell": 2}, "mean_difference": -9.73, "mean_absolute_difference_as_percent_of_the_mean_size": 3.3, "mean_absolute_difference_in_changes_between_members_as_percent_of_their_mean_size": null}, "LDA against r²SCAN+rVV10": {"on_each_member's_sign": {"agree": 3, "disagree": 0}, "on_each_pair's_order": {"agree": 1, "disagree": 0, "too_close_to_tell": 2}, "mean_difference": -195.0, "mean_absolute_difference_as_percent_of_the_mean_size": 65.1, "mean_absolute_difference_in_changes_between_members_as_percent_of_their_mean_size": null}, "one-shot HSE06 against r²SCAN+rVV10": {"on_each_member's_sign": {"agree": 3, "disagree": 0}, "on_each_pair's_order": {"agree": 0, "disagree": 1, "too_close_to_tell": 2}, "mean_difference": 92.8, "mean_absolute_difference_as_percent_of_the_mean_size": 31.0, "mean_absolute_difference_in_changes_between_members_as_percent_of_their_mean_size": null}, "HSE06 against r²SCAN+rVV10": {"on_each_member's_sign": {"agree": 3, "disagree": 0}, "on_each_pair's_order": {"agree": 0, "disagree": 1, "too_close_to_tell": 2}, "mean_difference": 89.0, "mean_absolute_difference_as_percent_of_the_mean_size": 29.7, "mean_absolute_difference_in_changes_between_members_as_percent_of_their_mean_size": null}}}, {"quantity": "the energy of the change from the bare film, against free H2O at 0 K, in eV for each (H2O taken up)", "methods_and_checks": ["Single points, in VASP unless another code is named, on r²SCAN+rVV10 structures that the learned potential PET-MAD searched, at 0 K with static nuclei. One-shot HSE06 is HSE06's energy and levels on r²SCAN+rVV10's orbitals, without self-consistency. r²SCAN+rVV10's adsorption energies of water, with no vibrations, against 10 heats measured on oxides' powders: 39% off on average (our mark is 25%), and 10 are too large in size; the changes between them are 59% off (mark 50%), and 26 of 33 go the right way. This missed our marks. r²SCAN+rVV10's adsorption energies of water and ammonia, with no vibrations, against 6 from thermal desorption off single faces of TiO2 and MgO: 24% off on average (our mark is 25%), and 5 are too large in size; the changes between them are 40% off (mark 50%), and 6 of 6 go the right way. This met our marks. r²SCAN+rVV10's surface energies with water, against 7 measured on powders: 62% off on average (our mark is 25%), and 0 are too large in size; the changes between them are 92% off (mark 50%), and 13 of 17 go the right way. This missed our marks. A search with twice the effort, from another seed, found a lower form, by over 0.02 J/m², in 3 of 34 films with an ending or moved ions that keep their phase. The largest gain was 0.09 J/m², or 8% of their mean surface energy. The records give the forms so found, but a film with no such start may have missed as much."], "members": [{"member": "HfO2", "note": "Some of its molecules are on no cation, and its levels depend on how those are turned, so they aren't compared.", "r²SCAN+rVV10": -1.186, "r²SCAN": -1.06, "PBEsol": -1.077, "LDA": -1.449, "one-shot HSE06": -0.914, "HSE06": -0.919}, {"member": "ZrO2", "note": "Some of its molecules are on no cation, and its levels depend on how those are turned, so they aren't compared.", "r²SCAN+rVV10": -1.122, "r²SCAN": -0.991, "PBEsol": -1.015, "LDA": -1.408, "one-shot HSE06": -0.838, "HSE06": -0.844}, {"member": "Hf0.5Zr0.5O2", "note": "Some of its molecules are on no cation, and its levels depend on how those are turned, so they aren't compared.", "r²SCAN+rVV10": -1.148, "r²SCAN": -1.019, "PBEsol": -1.042, "LDA": -1.424, "one-shot HSE06": -0.871, "HSE06": -0.876}], "agreement": {"margin": 0.03, "all methods": {"on_each_member's_sign": {"agree": 3, "disagree": 0}, "on_each_pair's_order": {"agree": 1, "disagree": 0, "too_close_to_tell": 2}}, "r²SCAN against r²SCAN+rVV10": {"on_each_member's_sign": {"agree": 3, "disagree": 0}, "on_each_pair's_order": {"agree": 2, "disagree": 0, "too_close_to_tell": 1}, "mean_difference": 0.129, "mean_absolute_difference_as_percent_of_the_mean_size": 11.2, "mean_absolute_difference_in_changes_between_members_as_percent_of_their_mean_size": 7.8}, "PBEsol against r²SCAN+rVV10": {"on_each_member's_sign": {"agree": 3, "disagree": 0}, "on_each_pair's_order": {"agree": 2, "disagree": 0, "too_close_to_tell": 1}, "mean_difference": 0.107, "mean_absolute_difference_as_percent_of_the_mean_size": 9.3, "mean_absolute_difference_in_changes_between_members_as_percent_of_their_mean_size": 4.7}, "LDA against r²SCAN+rVV10": {"on_each_member's_sign": {"agree": 3, "disagree": 0}, "on_each_pair's_order": {"agree": 1, "disagree": 0, "too_close_to_tell": 2}, "mean_difference": -0.275, "mean_absolute_difference_as_percent_of_the_mean_size": 23.9, "mean_absolute_difference_in_changes_between_members_as_percent_of_their_mean_size": 35.9}, "one-shot HSE06 against r²SCAN+rVV10": {"on_each_member's_sign": {"agree": 3, "disagree": 0}, "on_each_pair's_order": {"agree": 2, "disagree": 0, "too_close_to_tell": 1}, "mean_difference": 0.278, "mean_absolute_difference_as_percent_of_the_mean_size": 24.1, "mean_absolute_difference_in_changes_between_members_as_percent_of_their_mean_size": 18.8}, "HSE06 against r²SCAN+rVV10": {"on_each_member's_sign": {"agree": 3, "disagree": 0}, "on_each_pair's_order": {"agree": 2, "disagree": 0, "too_close_to_tell": 1}, "mean_difference": 0.272, "mean_absolute_difference_as_percent_of_the_mean_size": 23.6, "mean_absolute_difference_in_changes_between_members_as_percent_of_their_mean_size": 17.2}}}, {"quantity": "the mean surface stress, in N/m", "methods_and_checks": ["Single points, in VASP unless another code is named, on r²SCAN+rVV10 structures that the learned potential PET-MAD searched, at 0 K with static nuclei. One-shot HSE06 is HSE06's energy and levels on r²SCAN+rVV10's orbitals, without self-consistency. It hasn't been checked against measurements. A search with twice the effort, from another seed, found a lower form, by over 0.02 J/m², in 3 of 34 films with an ending or moved ions that keep their phase. The largest gain was 0.09 J/m², or 8% of their mean surface energy. The records give the forms so found, but a film with no such start may have missed as much."], "members": [{"member": "HfO2", "note": "Some of its molecules are on no cation, and its levels depend on how those are turned, so they aren't compared.", "r²SCAN+rVV10": -1.01}, {"member": "ZrO2", "note": "Some of its molecules are on no cation, and its levels depend on how those are turned, so they aren't compared.", "r²SCAN+rVV10": -0.77}, {"member": "Hf0.5Zr0.5O2", "note": "Some of its molecules are on no cation, and its levels depend on how those are turned, so they aren't compared.", "r²SCAN+rVV10": -0.92}]}]}